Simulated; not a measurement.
{"formula": "PbAm2Si2S8", "space_group": "Cc", "property": "magnetic ground state among collinear orders", "method": {"name": "r²SCAN", "program": "dft", "known_error": "On compounds of Ce, Yb and the actinides in our tests, it told rightly whether a magnet has a net moment or is an antiferromagnet in 29 of 41, and gave moments to 30 of 43 that have no magnetic order."}, "notes": ["The moments are spins alone, and a site's is that within a sphere whose radius is about 0.4 of its atom's shortest bond.", "A label such as Am1 counts that element's sites, in the structure's order.", "The values with spin–orbit coupling rest on a further run, with no atom moved and the spins started along c. All the others leave it out.", "Nearly all the compounds of Am from which the hull is built are copies of like elements' compounds, so a missing competing phase is likelier than usual.", "A partly filled 5f shell has several states in r²SCAN, and a calculation can end in one that is up to 0.1 eV per atom above the lowest, with another gap and another ranking of the magnetic orders. In our tests against measurement, r²SCAN bound trivalent americium too weakly, by about 0.8 eV for each Am atom, and tetravalent by 0.4. So it can make americium divalent where it really isn't.", "The moments on americium are the spins alone, without the orbital moment. In trivalent americium, the usual kind, the orbital moment cancels the spin, so americium may really have no moment.", "r²SCAN puts the filled 5f levels of americium too high and the empty ones too low, so the real gap may be much wider than r²SCAN's."], "caution": "Some of these results are doubtful; see the notes after them.", "values": {"magnetic_order": "ferromagnetic", "kind_of_order_is_decided_in_this_method": true, "net_moment_μB_per_formula_unit": 12.0, "magnetisation_T": 0.45, "site_moments_μB": {"Am1": 5.89, "Am2": 5.88, "S1": -0.03, "S2": -0.04, "S3": -0.05, "S4": -0.04, "S6": -0.06, "S7": -0.04}, "with_spin_orbit": {"sizes_of_spin_moments_μB": {"Am": 5.67}, "net_spin_moment_μB_per_formula_unit": 11.68}, "without_it_on_the_same_k_points": {"sizes_of_spin_moments_μB": {"Am": 5.88}, "net_spin_moment_μB_per_formula_unit": 12.0}, "list_of_orders": [{"order": "parallel spins", "energy_meV_per_magnetic_atom": 0}, {"order": "spins opposed in 1/4 of the Am1–Am2 pairs at 4.77 Å, half of the Am1–Am1 pairs at 5.14 Å, half of the Am2–Am2 pairs at 5.36 Å, half of the Am1–Am2 pairs at 5.37 Å, 1/4 at 5.43 Å and none at 5.46 Å", "energy_meV_per_magnetic_atom": 6.0}, {"order": "spins opposed in none of the Am1–Am2 pairs at 4.77 Å, none of the Am1–Am1 pairs at 5.14 Å, none of the Am2–Am2 pairs at 5.36 Å, all of the Am1–Am2 pairs at 5.37 Å, none at 5.43 Å and all at 5.46 Å", "energy_meV_per_magnetic_atom": 6.4}, {"order": "spins opposed in none of the Am1–Am2 pairs at 4.77 Å, all of the Am1–Am1 pairs at 5.14 Å, all of the Am2–Am2 pairs at 5.36 Å, none of the Am1–Am2 pairs at 5.37 Å, all at 5.43 Å and all at 5.46 Å", "energy_meV_per_magnetic_atom": 13.0}]}, "structure": {"cell": {"a": 15.425, "b": 9.115, "c": 10.079, "beta": 118.94}, "sites": [["Pb", "4a", 0, 0.0824, 0], ["Am", "4a", 0.1637, 0.4453, 0.4859], ["Am", "4a", 0.3172, 0.0995, 0.9872], ["Si", "4a", 0.072, 0.266, 0.7154], ["Si", "4a", 0.2526, 0.2385, 0.2631], ["S", "4a", 0.0933, 0.0556, 0.8166], ["S", "4a", 0.109, 0.3299, 0.1726], ["S", "4a", 0.219, 0.3493, 0.7972], ["S", "4a", 0.2492, 0.0197, 0.1899], ["S", "4a", 0.3214, 0.2402, 0.5029], ["S", "4a", 0.3262, 0.3665, 0.1703], ["S", "4a", 0.4931, 0.0957, 0.2869], ["S", "4a", 0.4959, 0.2352, 0.975]], "relaxed_in": "r²SCAN", "starting_structure": "a guess, made by putting other elements into another crystal's structure, with its cell estimated from like compounds, by learned potentials and a fit to DFT's volumes"}, "ground_state": {"method": "r²SCAN", "program": "dft", "energy_above_hull_meV_per_atom": 0}, "notes_on_the_results": {"notes": ["By their coarse meshes of k-points, the list's energies can be several meV off.", "The pairs that S bridges at over 140° are Am–S–Am at 5.36 Å (141°) and 5.46 Å (146°).", "This is the lowest state found from 11 collinear starts. The list's distances and energies, per Am, are from rougher runs with fewer k-points, on the structure relaxed from parallel spins. With the full k-points, and relaxed only where that promised a gain, the best other state of short period (spins opposed in none of the Am1–Am2 pairs at 4.77 Å, none of Am1–Am1 at 5.14 Å, none of Am2–Am2 at 5.36 Å, all of Am1–Am2 at 5.37 Å, none at 5.43 Å and all at 5.46 Å) lies 6.5 meV per Am higher. An order that turns over less often, as with two layers up and two down, or unevenly, as with one spin in four, lies closer to parallel spins, at +6.0 meV per Am in the rougher runs, but isn't counted as the best other state. The list leaves out further states, from +8.1 up."]}}